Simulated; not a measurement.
{"formula": "Hf3NiSi3", "space_group": "C2/m", "property": "relaxed structure and formation energy", "method": {"name": "r²SCAN", "program": "dft", "known_error": "On alloys and other crystals with few anions or none in our tests, it missed measured formation enthalpies by 0.05 eV per atom and volumes by 1.5% on average. Its competing phases and elements may have used any of our builds. Put on one zero, their energies agreed within 0.13 meV per atom in nine of ten, but about one magnetic run in fifty ended in another state."}, "notes": ["A learned potential took the relaxation's first steps, and DFT finished it. No distortion of lower symmetry was looked for, except any that an order of spins or orbitals brings, so the crystal may be unstable against one.", "The values with spin–orbit coupling rest on a further run, with no atom moved. All the others leave it out.", "The hull is built from a list of measured and predicted phases of these elements, in the same method. Most of those were relaxed by a learned potential and then loosely by DFT, which in a few left the potential's cell as it was.", "In our tests the cohesive energies of 22 transition metals missed by 0.4 eV per atom on average, and a compound carries its elements' errors in proportion.", "The states at the Fermi level are averaged over about 0.1 eV.", "A label such as Hf1 counts that element's sites, in the structure's order.", "The formation energy is relative to hcp Hf, ferromagnetic fcc Ni and diamond Si.", "Our list of phases has no other structure of this formula, so none was compared."], "structure": {"cell": {"a": 9.717, "b": 3.809, "c": 12.788, "beta": 110}, "sites": [["Hf", "4i", 0.0208, 0, 0.3779], ["Hf", "4i", 0.1067, 0, 0.9202], ["Hf", "4i", 0.2474, 0, 0.2267], ["Ni", "4i", 0.2616, 0, 0.6044], ["Si", "4i", 0.3627, 0, 0.4569], ["Si", "4i", 0.3853, 0, 0.9243], ["Si", "4i", 0.4663, 0, 0.7653]], "relaxed_in": "r²SCAN", "before_relaxation": {"source": "a calculated one from the Alexandria database", "space_group": "C2/m", "cell": {"a": 9.77, "b": 3.832, "c": 12.843, "beta": 109.97}, "sites": [["Hf", "4i", 0.0204, 0, 0.3775], ["Hf", "4i", 0.1072, 0, 0.9205], ["Hf", "4i", 0.247, 0, 0.2265], ["Ni", "4i", 0.2618, 0, 0.6044], ["Si", "4i", 0.3637, 0, 0.4568], ["Si", "4i", 0.385, 0, 0.9242], ["Si", "4i", 0.4674, 0, 0.7658]]}}, "values": {"formation_energy_eV_per_atom": -0.889, "energy_above_hull_meV_per_atom": 0, "cohesive_energy_eV_per_atom": 6.28, "band_gap_eV": 0.0, "states_at_fermi_level_per_eV_per_atom": 0.37, "unenhanced_sommerfeld_coefficient_mJ_per_K2_per_mol_of_atoms": 0.87, "density_g_per_cm3": 10.13, "volume_Å3_per_atom": 15.88, "magnetic_order": "none", "formation_energy_with_spin_orbit_eV_per_atom": -0.89, "band_gap_with_spin_orbit_eV": 0.0, "states_at_fermi_level_with_spin_orbit_per_eV_per_atom": 0.37, "dimensions_of_bonding": 3, "is_polar": false, "nearest_neighbours_Å": {"Ni–Si": 2.25, "Si–Si": 2.4, "Hf–Si": 2.67}, "neighbours": {"Hf1": "7 Si at 2.67 to 3.12 Å, 4 Ni (2 at 2.80, 1 at 2.83 and 1 at 3.04 Å) and 5 Hf at 3.28 to 3.58 Å", "Hf2": "7 Si at 2.69 to 2.89 Å and 8 Hf at 3.31 to 3.68 Å", "Hf3": "6 Si at 2.70 to 2.85 Å, 2 Ni at 2.90 Å and 7 Hf at 3.30 to 3.68 Å", "Ni": "4 Si (2 at 2.25, 1 at 2.32 and 1 at 2.41 Å) and 6 Hf at 2.80 to 3.04 Å", "Si1": "3 Ni (2 at 2.25 and 1 at 2.41 Å), 1 Si at 2.52 Å and 6 Hf at 2.77 to 3.12 Å", "Si2": "2 Si at 2.40 and 2.42 Å (101° apart) and 7 Hf at 2.69 to 2.89 Å", "Si3": "1 Ni at 2.32 Å, 1 Si at 2.42 Å and 7 Hf (2 at 2.67, 3 at 2.75 and 2 at 2.85 Å)"}, "shortest_distances_of_other_pairs_Å": {"Ni–Ni": 3.22}, "lowest_mixture_of_other_formulas": [{"formula": "Hf2NiSi2", "space_group": "C2/m", "share_of_atoms": 0.714, "formation_energy_eV_per_atom": -0.899, "structure_is_from": "Alexandria"}, {"formula": "HfSi", "space_group": "Pnma", "share_of_atoms": 0.286, "formation_energy_eV_per_atom": -0.857, "structure_is_from": "the Materials Project"}], "energy_above_that_mixture_meV_per_atom": -3}, "notes_on_the_results": {"notes": ["The relaxed crystal is itself among the listed phases, one from Alexandria.", "No lower state came from starting with parallel or opposed spins."]}, "run_times": {"relaxation_and_ground_state": ["The learned potential PET-OMat, first guess at the structure, which DFT may not use (14 atoms): 9 s on 4 vCPUs (AMD EPYC).", "r²SCAN single point (14 atoms, 48 k-points, spin-polarised): 6 s on 16 vCPUs (AMD EPYC).", "r²SCAN single point, 13 runs: from 10 s (14 atoms, 144 k-points, light settings) to 4.3 min (28 atoms, 72 k-points, spin-polarised, light settings) on 4 vCPUs, summing to 14 min.", "r²SCAN relaxation (14 atoms, 200 k-points, 5 steps): 13 s on 16 vCPUs (AMD EPYC).", "r²SCAN single point with band energies (14 atoms, 225 k-points, bands at 294 k-points): 21 s on 16 vCPUs (AMD EPYC).", "r²SCAN single point with density of states (14 atoms, 108 k-points, 864-point k-mesh for the density of states): 3 s on one H100 GPU.", "r²SCAN+SOC single point with density of states (14 atoms, 108 k-points, 864-point k-mesh for the density of states): 5 s on one H100 GPU.", "Together these used 66 vCPU-minutes and 8 s of an H100."]}}